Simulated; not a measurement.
{"material": "VPd₂ on In₂AsP(110)", "family": "metallic compounds on III–V and II–VI semiconductors", "design": {"semiconductor": "In2AsP", "face": "(110)", "contact": "VPd2"}, "name": "VPd₂ on In₂AsP(110)", "semiconductor": "In2AsP", "semiconductor_face": "(110)", "contact": "VPd2", "contact_structure": "relaxed from COD 1523676", "contact_space_group": "Immm", "spin": "none, so any magnetic order is left out", "terminating_element": null, "segregated_element": null, "method": "Periodic cells of alternating semiconductor and contact, each with two interfaces and its own orientation of the contact, which takes the strain. The learned potential PET-MAD chose each cell's endings and arrangement. Our DFT code then relaxed all but the semiconductor's middle in r²SCAN (PAW, 480 eV). A barrier joins r²SCAN's Fermi level to the bulk's HSE06 band edges through the electrostatic potential in that middle, with spin–orbit coupling in the valence edge. It and the interface energy are means of the cell's two interfaces. The interface energy is against the bulk semiconductor and the strained contact, whose strain energy is the learned potential's, at the chemical potentials given, and against the pure element for any added atoms. A relaxation has settled once its forces are under 0.12 eV/Å and the next step promises under 0.03 eV, or once they are under 0.35 eV/Å and two steps have gained under 0.03 eV.", "check_against_measurements": {"summary": "This method failed its comparison with measurements on such contacts. Against 47 published barriers of cleanly laid contacts on III–V crystals, nearly all pure metals and two on an antimony-covered face, it was 0.30 eV off (root mean square), and 0.19 eV too low on average. The difference between two contacts on one crystal was 0.22 eV off, which is worse than the 0.17 eV of predicting none, though the difference between two semiconductors under one metal did beat that. These compounds, the ordered alloys and interface energies are unchecked. So these values are this method's, and aren't known to be a real contact's.", "properties": {}}, "notes": ["arsenic's chemical potential is against its layers as r²SCAN relaxed them, which lie much further apart than in grey arsenic", "every interface is clean and at 0 K; the search lets the outer 3 to 4 Å of each crystal mix, which for a reactive metal can take up most or all of the contact, as that may be only 11 Å thick", "the search is short and can miss the lowest arrangement, and the barriers have no image lowering or band bending", "the k-mesh is shifted to leave out the zone's centre, so states at a band's very edge aren't sampled; a negative barrier means that the Fermi level lies in the band, and its size is rough", "VASP supplied the band edges' small steps from the k-mesh to the true extrema, and the spin–orbit shift", "In₂AsP is an ordered crystal, which stands for the alloy with equal parts"], "caution": "Some of these results are doubtful; see the notes after them.", "electron_barrier_eV": -0.04, "hole_barrier_eV": 0.79, "hse06_band_gap_eV": 0.75, "interface_energy_J_per_m2": -0.1, "values_are": "means over the cells", "cells_without_a_result": 0, "barrier_standard_error_eV": 0.08, "barrier_standard_error_is": "from the 0.14 eV by which such a contact's cells usually scatter", "chemical_potentials_against_the_elements_eV": {"In": -0.25, "As": -0.5, "P": -0.5, "V": -0.42, "Pd": -0.21}, "cells": [{"contact_face": "(101)", "contact_strains_percent": [6.1, -2.3], "area_angstrom2": 51.0, "formula": "As12In26P14Pd33V12", "electron_barrier_eV": 0.01, "hole_barrier_eV": 0.74, "interface_energy_J_per_m2": -0.13, "rough_electron_barriers_at_the_semiconductors_upper_and_lower_faces_from_the_field_in_its_middle_eV": [-0.11, 0.12], "k_mesh": [4, 4, 1], "largest_force_eV_per_angstrom": 0.061, "relaxation_settled": true, "thickest_mixed_layer_angstrom": 4.3, "contact_atoms": 45, "contact_atoms_over_3.6_angstrom_from_the_semiconductors": 14, "structure_from_the_learned_potential": {"lattice_angstrom": [[4.248, 6.001, 0.0], [-4.248, 6.001, 0.0], [-1.219, -0.553, 38.686]], "species": ["Pd", "Pd", "Pd", "V", "V", "V", "Pd", "Pd", "Pd", "P", "P", "Pd", "Pd", "In", "Pd", "In", "Pd", "Pd", "As", "In", "In", "As", "In", "P", "In", "P", "As", "As", "In", "In", "In", "P", "In", "P", "As", "As", "In", "In", "In", "P", "In", "P", "As", "As", "In", "In", "In", "P", "In", "P", "In", "In", "As", "As", "P", "P", "In", "In", "In", "In", "As", "Pd", "Pd", "Pd", "In", "In", "Pd", "As", "Pd", "Pd", "Pd", "P", "P", "V", "V", "V", "Pd", "Pd", "Pd", "Pd", "Pd", "Pd", "V", "V", "V", "Pd", "Pd", "Pd", "Pd", "Pd", "Pd", "V", "V", "V", "Pd", "Pd", "Pd"], "cartesian_positions_angstrom": [[3.293, 5.234, -15.904], [-0.957, 7.315, -15.475], [-0.976, 3.156, -15.52], [-2.549, 5.249, -15.067], [1.544, 7.23, -14.943], [1.629, 3.288, -14.888], [-0.074, 0.913, -13.964], [-0.054, 9.518, -13.918], [-0.267, 5.219, -13.71], [2.387, 5.321, -13.702], [0.351, 3.007, -12.952], [-1.814, 7.651, -12.773], [2.285, 8.682, -12.796], [-2.754, 5.223, -12.175], [1.819, 4.436, -11.536], [0.347, 6.648, -11.444], [0.051, 1.423, -11.187], [0.081, 9.19, -11.043], [3.794, 5.348, -10.029], [-1.885, 2.758, -9.762], [-2.164, 8.402, -9.706], [0.126, 4.532, -9.562], [4.181, 6.039, -7.433], [2.132, 7.584, -7.442], [0.095, 6.045, -7.41], [-2.101, 7.39, -7.378], [0.0, 10.502, -5.309], [0.0, 4.501, -5.309], [-2.124, 8.954, -5.309], [2.124, 8.954, -5.309], [0.0, 0.047, -3.186], [-2.124, 7.501, -3.186], [0.0, 6.048, -3.186], [2.124, 7.501, -3.186], [0.0, 10.502, -1.062], [0.0, 4.501, -1.062], [-2.124, 8.954, -1.062], [2.124, 8.954, -1.062], [0.0, 0.047, 1.062], [-2.124, 7.501, 1.062], [0.0, 6.048, 1.062], [2.124, 7.501, 1.062], [0.0, 10.502, 3.186], [0.0, 4.501, 3.186], [-2.124, 8.954, 3.186], [2.124, 8.954, 3.186], [0.0, 0.047, 5.309], [-2.124, 7.501, 5.309], [0.0, 6.048, 5.309], [2.124, 7.501, 5.309], [2.066, 9.027, 7.354], [-2.078, 8.988, 7.366], [0.009, 4.471, 7.432], [-0.015, 10.603, 7.545], [-2.097, 7.468, 9.426], [2.158, 7.508, 9.486], [0.018, 6.061, 9.51], [-4.206, 6.021, 9.876], [-2.409, 3.43, 11.19], [-1.914, 9.103, 11.318], [0.003, 4.444, 11.761], [1.683, 6.691, 11.831], [-0.114, 10.835, 12.258], [0.003, 1.803, 12.368], [0.257, 8.341, 13.606], [-2.431, 6.44, 13.839], [0.088, 5.565, 13.961], [2.885, 6.196, 13.912], [1.974, 3.323, 14.043], [-1.426, 3.067, 14.472], [0.31, 10.613, 15.155], [0.498, 2.652, 15.828], [0.501, 6.715, 15.982], [2.95, 6.751, 16.303], [-1.331, 4.765, 16.346], [-1.236, 8.623, 16.388], [-2.953, 6.642, 16.896], [1.27, 4.634, 16.971], [1.328, 8.797, 16.942], [-0.493, 2.714, 17.981], [-0.534, 6.667, 18.061], [-0.455, 10.702, 17.785], [-2.139, 8.689, 18.772], [2.083, 6.693, 18.778], [-2.176, 4.684, 18.783], [0.424, 8.696, 19.558], [0.429, 0.694, 19.549], [0.402, 4.686, 19.678], [-1.338, 2.674, 20.536], [-1.352, 6.7, 20.582], [2.979, 4.705, 20.337], [1.255, 2.671, 21.232], [1.245, 6.702, 21.269], [-2.98, 4.678, 21.26], [-0.412, 8.715, 22.149], [-0.384, 0.681, 22.137], [-0.542, 4.681, 22.263]]}, "structure_relaxed_in_r2scan": {"lattice_angstrom": [[4.248, 6.001, 0.0], [-4.248, 6.001, 0.0], [-1.167, -0.545, 38.693]], "species": ["Pd", "Pd", "Pd", "V", "V", "V", "Pd", "Pd", "Pd", "P", "P", "Pd", "Pd", "In", "Pd", "In", "Pd", "Pd", "As", "In", "In", "As", "In", "P", "In", "P", "As", "As", "In", "In", "In", "P", "In", "P", "As", "As", "In", "In", "In", "P", "In", "P", "As", "As", "In", "In", "In", "P", "In", "P", "In", "In", "As", "As", "P", "P", "In", "In", "In", "In", "As", "Pd", "Pd", "Pd", "In", "In", "Pd", "As", "Pd", "Pd", "Pd", "P", "P", "V", "V", "V", "Pd", "Pd", "Pd", "Pd", "Pd", "Pd", "V", "V", "V", "Pd", "Pd", "Pd", "Pd", "Pd", "Pd", "V", "V", "V", "Pd", "Pd", "Pd"], "cartesian_positions_angstrom": [[3.256, 5.227, -15.915], [-0.991, 7.335, -15.471], [-1.012, 3.103, -15.515], [-2.535, 5.226, -15.146], [1.489, 7.286, -14.904], [1.594, 3.288, -14.849], [-0.084, 0.886, -13.97], [-0.048, 9.505, -13.943], [-0.339, 5.16, -13.717], [2.315, 5.349, -13.799], [0.339, 2.96, -12.932], [-1.831, 7.611, -12.794], [2.277, 8.645, -12.766], [-2.777, 5.189, -12.222], [1.834, 4.4, -11.642], [0.339, 6.629, -11.498], [0.016, 1.371, -11.196], [0.082, 9.174, -11.056], [3.793, 5.319, -10.004], [-1.866, 2.747, -9.78], [-2.155, 8.361, -9.748], [0.164, 4.55, -9.584], [4.204, 6.034, -7.443], [2.154, 7.6, -7.433], [0.113, 6.054, -7.425], [-2.094, 7.403, -7.377], [0.0, 10.502, -5.309], [0.0, 4.501, -5.309], [-2.124, 8.954, -5.309], [2.124, 8.954, -5.309], [0.0, 0.047, -3.186], [-2.124, 7.501, -3.186], [0.0, 6.048, -3.186], [2.124, 7.501, -3.186], [0.0, 10.502, -1.062], [0.0, 4.501, -1.062], [-2.124, 8.954, -1.062], [2.124, 8.954, -1.062], [0.0, 0.047, 1.062], [-2.124, 7.501, 1.062], [0.0, 6.048, 1.062], [2.124, 7.501, 1.062], [0.0, 10.502, 3.186], [0.0, 4.501, 3.186], [-2.124, 8.954, 3.186], [2.124, 8.954, 3.186], [0.0, 0.047, 5.309], [-2.124, 7.501, 5.309], [0.0, 6.048, 5.309], [2.124, 7.501, 5.309], [2.04, 9.032, 7.351], [-2.073, 8.994, 7.367], [0.0, 4.469, 7.427], [-0.027, 10.629, 7.541], [-2.095, 7.471, 9.423], [2.142, 7.508, 9.444], [0.016, 6.051, 9.518], [-4.224, 6.049, 9.901], [-2.44, 3.42, 11.189], [-1.965, 9.077, 11.363], [-0.06, 4.438, 11.797], [1.682, 6.706, 11.793], [-0.154, 10.822, 12.256], [-0.017, 1.785, 12.408], [0.271, 8.353, 13.638], [-2.432, 6.474, 13.897], [0.09, 5.587, 13.999], [2.834, 6.139, 13.904], [1.977, 3.365, 14.095], [-1.426, 3.082, 14.447], [0.351, 10.602, 15.15], [0.453, 2.669, 15.827], [0.539, 6.684, 16.062], [2.954, 6.752, 16.269], [-1.336, 4.758, 16.393], [-1.238, 8.622, 16.439], [-2.96, 6.664, 16.877], [1.286, 4.609, 16.998], [1.313, 8.793, 16.933], [-0.489, 2.69, 17.993], [-0.54, 6.662, 18.091], [-0.429, 10.728, 17.775], [-2.107, 8.693, 18.781], [2.091, 6.696, 18.764], [-2.125, 4.668, 18.756], [0.438, 8.699, 19.554], [0.455, 0.695, 19.548], [0.406, 4.661, 19.704], [-1.334, 2.67, 20.542], [-1.335, 6.678, 20.602], [2.995, 4.713, 20.326], [1.277, 2.666, 21.246], [1.274, 6.692, 21.246], [-2.977, 4.694, 21.259], [-0.406, 8.706, 22.115], [-0.364, 0.695, 22.117], [-0.558, 4.66, 22.286]]}}, {"contact_face": "(001)", "contact_strains_percent": [4.8, -5.2], "area_angstrom2": 102.0, "formula": "As23In52P28Pd80V30", "electron_barrier_eV": -0.06, "hole_barrier_eV": 0.81, "interface_energy_J_per_m2": -0.02, "rough_electron_barriers_at_the_semiconductors_upper_and_lower_faces_from_the_field_in_its_middle_eV": [-0.15, 0.02], "depth_of_the_deepest_atom_whose_bonding_differs_from_the_bulks_angstrom": 4.2, "k_mesh": [4, 2, 1], "largest_force_eV_per_angstrom": 0.09, "relaxation_settled": true, "thickest_mixed_layer_angstrom": 5.2, "contact_atoms": 110, "contact_atoms_over_3.6_angstrom_from_the_semiconductors": 48, "structure_from_the_learned_potential": {"lattice_angstrom": [[4.248, 6.001, 0.0], [-12.744, 6.001, 0.0], [4.928, -1.859, 41.011]], "species": ["V", "V", "V", "V", "V", "V", "V", "V", "V", "V", "Pd", "Pd", "Pd", "Pd", "Pd", "Pd", "Pd", "P", "Pd", "P", "P", "Pd", "Pd", "P", "Pd", "Pd", "In", "Pd", "In", "In", "Pd", "In", "Pd", "Pd", "Pd", "As", "Pd", "Pd", "In", "In", "As", "In", "Pd", "As", "As", "In", "In", "P", "P", "P", "In", "P", "In", "In", "As", "As", "As", "As", "In", "In", "In", "In", "In", "P", "In", "P", "In", "P", "In", "P", "As", "As", "As", "As", "In", "In", "In", "In", "In", "P", "In", "P", "In", "P", "In", "P", "As", "As", "As", "As", "In", "In", "In", "In", "In", "P", "In", "P", "In", "P", "In", "P", "As", "In", "As", "In", "As", "In", "As", "In", "P", "P", "In", "In", "In", "P", "In", "P", "Pd", "As", "As", "Pd", "P", "Pd", "Pd", "Pd", "Pd", "Pd", "As", "In", "In", "Pd", "In", "In", "Pd", "In", "In", "In", "In", "Pd", "Pd", "Pd", "P", "Pd", "Pd", "Pd", "Pd", "Pd", "Pd", "Pd", "Pd", "P", "P", "V", "V", "V", "V", "V", "V", "V", "V", "V", "V", "Pd", "Pd", "Pd", "Pd", "Pd", "Pd", "Pd", "Pd", "Pd", "Pd", "Pd", "Pd", "Pd", "Pd", "Pd", "Pd", "Pd", "Pd", "Pd", "Pd", "V", "V", "V", "V", "V", "V", "V", "V", "V", "V", "Pd", "Pd", "Pd", "Pd", "Pd", "Pd", "Pd", "Pd", "Pd", "Pd", "Pd", "Pd", "Pd", "Pd", "Pd", "Pd", "Pd", "Pd", "Pd", "Pd"], "cartesian_positions_angstrom": [[-0.229, 2.979, -15.714], [1.911, 5.877, -15.491], [-0.091, 7.55, -15.534], [-6.542, 8.003, -15.626], [-6.689, 3.491, -15.599], [-10.83, 7.13, -15.678], [-8.773, 5.382, -15.637], [-4.486, 6.451, -15.451], [-2.469, 4.77, -15.317], [-8.85, 10.294, -15.157], [-4.592, 9.151, -14.102], [-8.787, 7.58, -14.124], [-4.712, 3.675, -14.027], [-6.734, 5.673, -14.061], [-2.219, 7.366, -13.942], [-0.192, 0.888, -13.936], [-0.197, 5.285, -13.932], [-7.065, 9.33, -13.83], [-11.118, 9.087, -13.899], [-1.301, 3.023, -13.759], [2.349, 5.262, -13.299], [-2.987, 1.498, -13.209], [-10.556, 5.478, -13.711], [-4.037, 5.916, -13.29], [-2.456, 4.456, -12.436], [-8.722, 9.958, -12.255], [-7.008, 3.492, -12.177], [-6.542, 7.905, -12.08], [-1.02, 6.506, -11.384], [-9.0, 6.968, -11.514], [-5.284, 10.349, -11.421], [-11.944, 6.401, -11.384], [1.457, 5.317, -11.088], [-0.208, 2.903, -11.568], [-4.523, 2.994, -11.342], [-4.653, 6.605, -11.103], [-6.839, 5.6, -10.444], [-3.092, 5.006, -9.845], [-2.338, 2.013, -10.11], [-10.842, 8.8, -9.747], [-0.541, 4.453, -9.543], [-6.727, 8.889, -9.561], [-2.937, 7.794, -9.712], [-8.8, 10.599, -9.604], [-8.392, 4.027, -9.279], [-5.295, 3.655, -8.931], [-4.214, 6.064, -7.515], [-2.005, 7.56, -7.468], [-2.138, 1.526, -7.509], [-6.403, 7.489, -7.425], [4.204, 6.1, -7.381], [-10.642, 7.516, -7.486], [0.056, 6.03, -7.398], [-8.51, 6.023, -7.453], [-8.496, 4.501, -5.309], [-4.248, 4.501, -5.309], [-8.496, 10.502, -5.309], [0.0, 4.501, -5.309], [-6.372, 8.954, -5.309], [-2.124, 8.954, -5.309], [-10.62, 8.954, -5.309], [-2.124, 2.953, -5.309], [-8.496, 6.048, -3.186], [-6.372, 7.501, -3.186], [-4.248, 6.048, -3.186], [-2.124, 7.501, -3.186], [0.0, 0.047, -3.186], [-10.62, 7.501, -3.186], [0.0, 6.048, -3.186], [-2.124, 1.5, -3.186], [-8.496, 4.501, -1.062], [-4.248, 4.501, -1.062], [-8.496, 10.502, -1.062], [0.0, 4.501, -1.062], [-6.372, 8.954, -1.062], [-2.124, 8.954, -1.062], [-10.62, 8.954, -1.062], [-2.124, 2.953, -1.062], [-8.496, 6.048, 1.062], [-6.372, 7.501, 1.062], [-4.248, 6.048, 1.062], [-2.124, 7.501, 1.062], [0.0, 0.047, 1.062], [-10.62, 7.501, 1.062], [0.0, 6.048, 1.062], [-2.124, 1.5, 1.062], [-8.496, 4.501, 3.186], [-4.248, 4.501, 3.186], [-8.496, 10.502, 3.186], [0.0, 4.501, 3.186], [-6.372, 8.954, 3.186], [-2.124, 8.954, 3.186], [-10.62, 8.954, 3.186], [-2.124, 2.953, 3.186], [-8.496, 6.048, 5.309], [-6.372, 7.501, 5.309], [-4.248, 6.048, 5.309], [-2.124, 7.501, 5.309], [0.0, 0.047, 5.309], [-10.62, 7.501, 5.309], [0.0, 6.048, 5.309], [-2.124, 1.5, 5.309], [-8.518, 4.365, 7.291], [-6.26, 3.035, 7.331], [-8.514, 10.383, 7.379], [2.068, 2.899, 7.425], [-0.022, 4.473, 7.441], [-2.144, 2.927, 7.497], [-4.183, 4.627, 7.514], [-6.396, 8.804, 7.546], [-10.634, 7.293, 9.465], [-2.016, 7.733, 9.496], [-0.072, 6.031, 9.548], [-8.715, 11.741, 9.554], [-8.43, 5.353, 9.642], [-2.212, 1.576, 9.712], [-4.135, 6.157, 9.702], [-6.307, 7.863, 10.072], [-8.564, 7.69, 10.926], [1.638, 2.765, 11.232], [-5.592, 3.245, 11.2], [-6.342, 5.762, 11.317], [-5.215, 9.513, 11.179], [-0.403, 4.165, 11.499], [-10.849, 5.515, 11.435], [3.375, 4.417, 11.84], [-3.108, 2.784, 11.695], [-0.519, 1.284, 11.712], [-2.588, 5.214, 11.787], [1.274, 6.129, 12.431], [-7.363, 9.006, 12.938], [-3.324, 9.348, 12.676], [-8.647, 5.851, 13.089], [-4.65, 7.022, 13.083], [-10.108, 8.074, 13.446], [-1.422, 2.461, 13.886], [-12.063, 5.953, 13.821], [-4.249, 3.753, 14.055], [-1.694, 6.492, 14.085], [-5.29, 9.316, 14.656], [0.333, 4.651, 14.405], [-6.397, 5.417, 14.468], [2.217, 3.575, 15.206], [-8.068, 9.578, 15.606], [2.801, 5.859, 15.527], [0.482, 7.388, 15.611], [-1.979, 8.767, 15.686], [-9.982, 6.143, 15.693], [-3.938, 6.14, 15.735], [0.464, 1.94, 15.734], [-1.966, 4.151, 15.835], [-8.028, 4.582, 16.07], [-5.948, 7.545, 16.082], [-7.929, 6.904, 17.134], [-5.9, 9.918, 17.262], [0.552, 4.527, 17.043], [-5.989, 5.224, 17.226], [-1.636, 6.416, 17.137], [-3.995, 8.393, 17.271], [-3.964, 3.54, 17.221], [-7.937, 11.736, 17.233], [-1.746, 1.843, 17.256], [-10.162, 8.747, 17.269], [2.589, 5.281, 18.357], [0.433, 2.208, 18.472], [0.445, 6.992, 18.381], [-1.647, 4.097, 18.474], [-5.961, 2.772, 18.474], [-3.774, 5.874, 18.462], [-8.068, 4.65, 18.65], [-5.957, 7.587, 18.647], [-10.171, 6.422, 18.479], [-8.085, 9.404, 18.456], [0.477, 4.643, 19.979], [-1.698, 1.629, 19.972], [-1.659, 6.443, 19.979], [-3.795, 3.419, 19.963], [-3.808, 8.241, 20.036], [-5.894, 5.198, 20.03], [-5.975, 10.006, 20.048], [-8.083, 7.041, 20.047], [-12.31, 5.813, 19.99], [-10.194, 8.849, 20.025], [-1.676, 4.019, 21.33], [0.459, 7.01, 21.313], [-3.788, 5.827, 21.344], [-5.913, 2.81, 21.323], [-5.909, 7.597, 21.378], [-8.078, 4.657, 21.355], [-8.084, 9.425, 21.374], [-10.204, 6.441, 21.361], [2.577, 5.218, 21.336], [0.417, 2.233, 21.339], [0.467, 4.632, 22.674], [-1.688, 1.591, 22.674], [-1.661, 6.435, 22.643], [-3.857, 3.408, 22.682], [-3.78, 8.295, 22.673], [-5.938, 5.194, 22.701], [-5.95, 10.044, 22.707], [-8.032, 7.032, 22.691], [-12.313, 5.824, 22.691], [-10.199, 8.822, 22.709], [-1.677, 3.945, 24.135], [0.42, 7.022, 24.193], [-3.781, 5.91, 24.145], [-5.996, 2.745, 24.357], [-5.855, 7.692, 24.256], [-8.057, 4.63, 24.262], [-8.095, 9.437, 24.245], [-10.182, 6.453, 24.228], [2.585, 5.231, 24.288], [0.44, 2.185, 24.264]]}, "structure_relaxed_in_r2scan": {"lattice_angstrom": [[4.248, 6.001, 0.0], [-12.744, 6.001, 0.0], [4.887, -1.862, 41.012]], "species": ["V", "V", "V", "V", "V", "V", "V", "V", "V", "V", "Pd", "Pd", "Pd", "Pd", "Pd", "Pd", "Pd", "P", "Pd", "P", "P", "Pd", "Pd", "P", "Pd", "Pd", "In", "Pd", "In", "In", "Pd", "In", "Pd", "Pd", "Pd", "As", "Pd", "Pd", "In", "In", "As", "In", "Pd", "As", "As", "In", "In", "P", "P", "P", "In", "P", "In", "In", "As", "As", "As", "As", "In", "In", "In", "In", "In", "P", "In", "P", "In", "P", "In", "P", "As", "As", "As", "As", "In", "In", "In", "In", "In", "P", "In", "P", "In", "P", "In", "P", "As", "As", "As", "As", "In", "In", "In", "In", "In", "P", "In", "P", "In", "P", "In", "P", "As", "In", "As", "In", "As", "In", "As", "In", "P", "P", "In", "In", "In", "P", "In", "P", "Pd", "As", "As", "Pd", "P", "Pd", "Pd", "Pd", "Pd", "Pd", "As", "In", "In", "Pd", "In", "In", "Pd", "In", "In", "In", "In", "Pd", "Pd", "Pd", "P", "Pd", "Pd", "Pd", "Pd", "Pd", "Pd", "Pd", "Pd", "P", "P", "V", "V", "V", "V", "V", "V", "V", "V", "V", "V", "Pd", "Pd", "Pd", "Pd", "Pd", "Pd", "Pd", "Pd", "Pd", "Pd", "Pd", "Pd", "Pd", "Pd", "Pd", "Pd", "Pd", "Pd", "Pd", "Pd", "V", "V", "V", "V", "V", "V", "V", "V", "V", "V", "Pd", "Pd", "Pd", "Pd", "Pd", "Pd", "Pd", "Pd", "Pd", "Pd", "Pd", "Pd", "Pd", "Pd", "Pd", "Pd", "Pd", "Pd", "Pd", "Pd"], "cartesian_positions_angstrom": [[-0.187, 2.927, -15.706], [1.888, 5.974, -15.534], [-0.042, 7.57, -15.527], [-6.514, 7.98, -15.667], [-6.661, 3.533, -15.562], [-10.75, 7.072, -15.665], [-8.734, 5.399, -15.612], [-4.415, 6.413, -15.511], [-2.394, 4.719, -15.347], [-8.916, 10.331, -15.148], [-4.604, 9.059, -14.114], [-8.748, 7.566, -14.11], [-4.611, 3.677, -14.061], [-6.582, 5.762, -14.097], [-2.17, 7.342, -13.937], [-0.143, 0.844, -13.93], [-0.15, 5.289, -13.937], [-7.062, 9.329, -13.908], [-11.118, 9.009, -13.83], [-1.258, 2.997, -13.75], [2.299, 5.223, -13.377], [-2.931, 1.487, -13.157], [-10.502, 5.44, -13.716], [-3.997, 5.93, -13.293], [-2.404, 4.475, -12.455], [-8.711, 10.011, -12.32], [-6.929, 3.556, -12.341], [-6.574, 7.989, -12.073], [-1.006, 6.542, -11.422], [-9.001, 6.959, -11.53], [-5.138, 10.296, -11.446], [-11.916, 6.382, -11.397], [1.45, 5.207, -11.155], [-0.237, 2.876, -11.561], [-4.509, 3.029, -11.391], [-4.668, 6.728, -11.185], [-6.803, 5.588, -10.6], [-3.209, 5.115, -9.883], [-2.388, 1.956, -10.128], [-10.844, 8.757, -9.78], [-0.684, 4.47, -9.607], [-6.636, 8.934, -9.516], [-2.949, 7.866, -9.723], [-8.774, 10.546, -9.627], [-8.352, 4.14, -9.234], [-5.322, 3.685, -8.976], [-4.221, 6.052, -7.509], [-2.029, 7.557, -7.474], [-2.184, 1.504, -7.507], [-6.407, 7.486, -7.401], [4.164, 6.074, -7.415], [-10.704, 7.534, -7.47], [0.011, 6.001, -7.432], [-8.561, 6.076, -7.419], [-8.496, 4.501, -5.309], [-4.248, 4.501, -5.309], [-8.496, 10.502, -5.309], [0.0, 4.501, -5.309], [-6.372, 8.954, -5.309], [-2.124, 8.954, -5.309], [-10.62, 8.954, -5.309], [-2.124, 2.953, -5.309], [-8.496, 6.048, -3.186], [-6.372, 7.501, -3.186], [-4.248, 6.048, -3.186], [-2.124, 7.501, -3.186], [0.0, 0.047, -3.186], [-10.62, 7.501, -3.186], [0.0, 6.048, -3.186], [-2.124, 1.5, -3.186], [-8.496, 4.501, -1.062], [-4.248, 4.501, -1.062], [-8.496, 10.502, -1.062], [0.0, 4.501, -1.062], [-6.372, 8.954, -1.062], [-2.124, 8.954, -1.062], [-10.62, 8.954, -1.062], [-2.124, 2.953, -1.062], [-8.496, 6.048, 1.062], [-6.372, 7.501, 1.062], [-4.248, 6.048, 1.062], [-2.124, 7.501, 1.062], [0.0, 0.047, 1.062], [-10.62, 7.501, 1.062], [0.0, 6.048, 1.062], [-2.124, 1.5, 1.062], [-8.496, 4.501, 3.186], [-4.248, 4.501, 3.186], [-8.496, 10.502, 3.186], [0.0, 4.501, 3.186], [-6.372, 8.954, 3.186], [-2.124, 8.954, 3.186], [-10.62, 8.954, 3.186], [-2.124, 2.953, 3.186], [-8.496, 6.048, 5.309], [-6.372, 7.501, 5.309], [-4.248, 6.048, 5.309], [-2.124, 7.501, 5.309], [0.0, 0.047, 5.309], [-10.62, 7.501, 5.309], [0.0, 6.048, 5.309], [-2.124, 1.5, 5.309], [-8.506, 4.379, 7.305], [-6.24, 3.047, 7.329], [-8.485, 10.402, 7.387], [2.091, 2.928, 7.408], [-0.025, 4.473, 7.43], [-2.158, 2.93, 7.497], [-4.174, 4.66, 7.533], [-6.374, 8.803, 7.555], [-10.582, 7.285, 9.412], [-2.018, 7.764, 9.495], [-0.062, 6.049, 9.548], [-8.694, 11.743, 9.58], [-8.417, 5.381, 9.66], [-2.221, 1.582, 9.705], [-4.102, 6.155, 9.772], [-6.293, 7.906, 10.082], [-8.548, 7.721, 10.967], [1.662, 2.636, 11.243], [-5.597, 3.266, 11.192], [-6.321, 5.814, 11.286], [-5.224, 9.556, 11.184], [-0.265, 4.178, 11.463], [-10.858, 5.571, 11.438], [3.332, 4.392, 11.837], [-3.098, 2.802, 11.677], [-0.562, 1.311, 11.698], [-2.458, 5.174, 11.77], [1.298, 6.172, 12.513], [-7.361, 9.069, 12.995], [-3.355, 9.341, 12.7], [-8.651, 5.844, 13.133], [-4.647, 7.015, 13.116], [-10.079, 8.076, 13.508], [-1.459, 2.459, 13.918], [-12.071, 5.975, 13.836], [-4.234, 3.71, 14.106], [-1.733, 6.471, 14.12], [-5.318, 9.29, 14.733], [0.336, 4.632, 14.398], [-6.394, 5.387, 14.479], [2.232, 3.587, 15.212], [-8.057, 9.653, 15.655], [2.759, 5.875, 15.487], [0.414, 7.311, 15.654], [-2.002, 8.764, 15.712], [-10.003, 6.107, 15.719], [-3.944, 6.135, 15.749], [0.446, 1.94, 15.726], [-1.924, 4.184, 15.85], [-8.047, 4.586, 16.094], [-5.941, 7.494, 16.125], [-7.96, 6.962, 17.136], [-5.881, 9.912, 17.313], [0.598, 4.496, 17.046], [-5.973, 5.152, 17.239], [-1.683, 6.454, 17.173], [-4.011, 8.384, 17.313], [-3.91, 3.491, 17.206], [-8.009, 11.793, 17.245], [-1.777, 1.851, 17.24], [-10.162, 8.739, 17.259], [2.578, 5.303, 18.383], [0.434, 2.192, 18.464], [0.431, 6.954, 18.396], [-1.651, 4.108, 18.482], [-5.956, 2.774, 18.464], [-3.793, 5.839, 18.462], [-8.075, 4.696, 18.629], [-5.954, 7.521, 18.63], [-10.186, 6.41, 18.477], [-8.088, 9.434, 18.443], [0.462, 4.596, 19.99], [-1.69, 1.664, 19.966], [-1.673, 6.437, 19.971], [-3.801, 3.4, 19.959], [-3.8, 8.257, 20.012], [-5.908, 5.162, 20.038], [-5.981, 9.966, 20.023], [-8.093, 7.079, 20.03], [-12.321, 5.804, 19.985], [-10.192, 8.853, 20.018], [-1.722, 4.06, 21.349], [0.484, 6.97, 21.302], [-3.802, 5.832, 21.364], [-5.906, 2.779, 21.324], [-5.861, 7.534, 21.378], [-8.131, 4.727, 21.357], [-8.096, 9.448, 21.374], [-10.203, 6.443, 21.362], [2.532, 5.269, 21.32], [0.456, 2.176, 21.367], [0.458, 4.63, 22.69], [-1.686, 1.582, 22.678], [-1.658, 6.447, 22.646], [-3.892, 3.394, 22.701], [-3.775, 8.325, 22.672], [-5.964, 5.174, 22.726], [-5.956, 10.018, 22.702], [-8.022, 7.061, 22.69], [-12.326, 5.781, 22.697], [-10.196, 8.872, 22.714], [-1.69, 3.929, 24.105], [0.421, 7.033, 24.207], [-3.787, 5.923, 24.132], [-6.036, 2.708, 24.423], [-5.868, 7.673, 24.28], [-8.072, 4.635, 24.281], [-8.089, 9.409, 24.257], [-10.176, 6.468, 24.181], [2.583, 5.256, 24.312], [0.441, 2.174, 24.246]]}}, {"contact_face": "(001)", "contact_strains_percent": [-2.5, -4.4], "area_angstrom2": 76.5, "formula": "As18In42P20Pd63V24", "electron_barrier_eV": -0.05, "hole_barrier_eV": 0.81, "interface_energy_J_per_m2": -0.16, "rough_electron_barriers_at_the_semiconductors_upper_and_lower_faces_from_the_field_in_its_middle_eV": [0.05, -0.16], "k_mesh": [4, 4, 1], "largest_force_eV_per_angstrom": 0.059, "relaxation_settled": true, "thickest_mixed_layer_angstrom": 4.6, "contact_atoms": 87, "contact_atoms_over_3.6_angstrom_from_the_semiconductors": 41, "structure_from_the_learned_potential": {"lattice_angstrom": [[4.248, 6.001, 0.0], [-8.496, 6.001, 0.0], [-5.068, 0.288, 42.838]], "species": ["V", "V", "V", "V", "V", "V", "V", "V", "Pd", "Pd", "Pd", "Pd", "Pd", "Pd", "P", "P", "Pd", "Pd", "P", "In", "Pd", "In", "Pd", "Pd", "In", "Pd", "Pd", "Pd", "Pd", "In", "In", "As", "As", "As", "In", "In", "In", "P", "P", "P", "In", "In", "As", "As", "As", "In", "In", "In", "In", "P", "In", "P", "In", "P", "As", "As", "As", "In", "In", "In", "In", "P", "In", "P", "In", "P", "As", "As", "As", "In", "In", "In", "In", "P", "In", "P", "In", "P", "As", "As", "In", "In", "In", "As", "In", "P", "In", "In", "P", "P", "As", "In", "As", "In", "As", "Pd", "In", "Pd", "Pd", "Pd", "In", "Pd", "Pd", "In", "Pd", "In", "In", "In", "Pd", "Pd", "P", "P", "Pd", "Pd", "Pd", "Pd", "Pd", "Pd", "Pd", "V", "V", "V", "V", "V", "V", "V", "V", "Pd", "Pd", "Pd", "Pd", "Pd", "Pd", "Pd", "Pd", "Pd", "Pd", "Pd", "Pd", "Pd", "Pd", "Pd", "Pd", "V", "V", "V", "V", "V", "V", "V", "V", "Pd", "Pd", "Pd", "Pd", "Pd", "Pd", "Pd", "Pd", "Pd", "Pd", "Pd", "Pd", "Pd", "Pd", "Pd", "Pd"], "cartesian_positions_angstrom": [[0.081, 4.287, -16.177], [-2.108, 10.37, -16.213], [4.145, 5.919, -16.039], [-2.226, 5.962, -16.094], [-4.251, 7.449, -15.974], [2.049, 7.403, -15.888], [0.049, 8.9, -15.924], [-6.218, 8.956, -15.629], [-0.16, 6.283, -14.513], [-6.374, 6.341, -14.442], [-0.072, 1.976, -14.492], [-1.902, 3.961, -14.478], [-2.127, 8.116, -14.449], [-3.889, 10.171, -14.258], [-5.156, 4.225, -14.225], [0.953, 4.192, -14.012], [-3.627, 5.914, -13.836], [2.556, 5.862, -13.704], [-4.716, 8.041, -13.695], [0.964, 8.165, -13.055], [-6.66, 8.582, -12.488], [-7.678, 5.894, -12.022], [-1.221, 9.64, -12.02], [-0.062, 4.855, -11.993], [-1.892, 6.958, -11.873], [-0.902, 2.099, -11.824], [-3.96, 9.039, -11.644], [-2.805, 4.437, -11.651], [-5.083, 6.464, -11.388], [2.068, 6.017, -10.847], [-6.236, 8.473, -9.79], [-4.408, 4.726, -9.747], [-4.402, 10.579, -9.593], [0.205, 4.342, -9.559], [-2.114, 2.975, -9.531], [-2.184, 8.977, -9.477], [0.012, 6.015, -7.466], [-2.115, 7.482, -7.44], [2.111, 7.521, -7.43], [-6.352, 7.485, -7.422], [-4.249, 6.046, -7.424], [0.022, 0.077, -7.397], [-4.248, 4.501, -5.309], [-4.248, 10.502, -5.309], [0.0, 4.501, -5.309], [-2.124, 8.954, -5.309], [-6.372, 8.954, -5.309], [-2.124, 2.953, -5.309], [-4.248, 6.048, -3.186], [-2.124, 7.501, -3.186], [0.0, 0.047, -3.186], [-6.372, 7.501, -3.186], [0.0, 6.048, -3.186], [-2.124, 1.5, -3.186], [-4.248, 4.501, -1.062], [-4.248, 10.502, -1.062], [0.0, 4.501, -1.062], [-2.124, 8.954, -1.062], [-6.372, 8.954, -1.062], [-2.124, 2.953, -1.062], [-4.248, 6.048, 1.062], [-2.124, 7.501, 1.062], [0.0, 0.047, 1.062], [-6.372, 7.501, 1.062], [0.0, 6.048, 1.062], [-2.124, 1.5, 1.062], [-4.248, 4.501, 3.186], [-4.248, 10.502, 3.186], [0.0, 4.501, 3.186], [-2.124, 8.954, 3.186], [-6.372, 8.954, 3.186], [-2.124, 2.953, 3.186], [-4.248, 6.048, 5.309], [-2.124, 7.501, 5.309], [0.0, 0.047, 5.309], [-6.372, 7.501, 5.309], [0.0, 6.048, 5.309], [-2.124, 1.5, 5.309], [-4.256, 10.443, 7.39], [-4.25, 4.454, 7.41], [-2.131, 8.93, 7.428], [-6.397, 8.946, 7.426], [-2.086, 2.987, 7.426], [0.013, 4.545, 7.484], [4.194, 6.015, 9.448], [-6.387, 7.406, 9.47], [0.0, 6.212, 9.512], [-4.254, 5.928, 9.561], [-2.216, 7.522, 9.588], [-2.073, 1.593, 9.578], [-4.603, 10.637, 11.754], [-6.36, 8.469, 11.775], [-4.134, 4.66, 11.908], [-2.686, 8.653, 11.921], [0.658, 5.58, 12.034], [-1.758, 6.126, 12.189], [-1.452, 1.487, 12.205], [-6.498, 5.264, 12.408], [-0.152, 3.596, 13.094], [-4.366, 6.791, 13.212], [0.056, 8.093, 13.392], [3.887, 5.685, 14.018], [-6.907, 7.718, 14.224], [-2.268, 4.796, 14.394], [-2.254, 7.649, 14.745], [-4.641, 9.071, 14.784], [1.288, 4.919, 14.883], [-5.932, 5.317, 15.06], [-1.75, 2.116, 14.976], [-4.233, 3.353, 15.818], [0.122, 1.071, 15.967], [-1.289, 7.734, 16.858], [1.561, 2.815, 16.808], [-0.683, 4.166, 16.821], [3.239, 5.114, 16.775], [-2.881, 5.569, 16.878], [-4.872, 7.207, 16.825], [-2.918, 9.601, 16.84], [0.968, 6.777, 16.878], [-0.864, 1.7, 18.0], [-7.194, 6.211, 17.935], [-2.964, 3.19, 18.116], [-5.053, 4.67, 18.084], [-2.917, 7.632, 18.602], [-5.02, 9.188, 18.53], [-0.898, 6.177, 18.593], [1.279, 4.723, 18.523], [1.361, 7.036, 19.626], [-0.901, 3.826, 19.612], [-0.75, 8.547, 19.676], [-3.043, 5.316, 19.681], [-2.862, 10.067, 19.579], [-5.168, 6.819, 19.58], [3.513, 5.567, 19.538], [1.223, 2.331, 19.546], [-0.827, 6.187, 21.216], [-2.949, 3.182, 21.319], [-2.949, 7.692, 21.208], [-5.084, 4.688, 21.315], [-5.072, 9.188, 21.14], [-7.197, 6.197, 21.281], [1.302, 4.684, 21.146], [-0.821, 1.688, 21.273], [-2.944, 5.452, 22.614], [-0.842, 8.423, 22.629], [-5.065, 6.955, 22.601], [-2.967, 9.921, 22.591], [1.31, 2.455, 22.583], [3.416, 5.419, 22.555], [-0.811, 3.944, 22.598], [1.293, 6.924, 22.592], [-0.816, 6.181, 23.976], [-2.958, 3.189, 23.978], [-2.951, 7.678, 23.985], [-5.082, 4.688, 23.969], [-5.069, 9.193, 23.936], [-7.197, 6.178, 23.953], [1.301, 4.709, 23.923], [-0.83, 1.682, 23.945], [-2.944, 5.431, 25.555], [-0.824, 8.414, 25.541], [-5.079, 6.928, 25.563], [-2.958, 9.924, 25.563], [1.314, 2.44, 25.474], [3.423, 5.449, 25.484], [-0.848, 3.916, 25.561], [1.312, 6.994, 25.615]]}, "structure_relaxed_in_r2scan": {"lattice_angstrom": [[4.248, 6.001, 0.0], [-8.496, 6.001, 0.0], [-5.097, 0.226, 42.86]], "species": ["V", "V", "V", "V", "V", "V", "V", "V", "Pd", "Pd", "Pd", "Pd", "Pd", "Pd", "P", "P", "Pd", "Pd", "P", "In", "Pd", "In", "Pd", "Pd", "In", "Pd", "Pd", "Pd", "Pd", "In", "In", "As", "As", "As", "In", "In", "In", "P", "P", "P", "In", "In", "As", "As", "As", "In", "In", "In", "In", "P", "In", "P", "In", "P", "As", "As", "As", "In", "In", "In", "In", "P", "In", "P", "In", "P", "As", "As", "As", "In", "In", "In", "In", "P", "In", "P", "In", "P", "As", "As", "In", "In", "In", "As", "In", "P", "In", "In", "P", "P", "As", "In", "As", "In", "As", "Pd", "In", "Pd", "Pd", "Pd", "In", "Pd", "Pd", "In", "Pd", "In", "In", "In", "Pd", "Pd", "P", "P", "Pd", "Pd", "Pd", "Pd", "Pd", "Pd", "Pd", "V", "V", "V", "V", "V", "V", "V", "V", "Pd", "Pd", "Pd", "Pd", "Pd", "Pd", "Pd", "Pd", "Pd", "Pd", "Pd", "Pd", "Pd", "Pd", "Pd", "Pd", "V", "V", "V", "V", "V", "V", "V", "V", "Pd", "Pd", "Pd", "Pd", "Pd", "Pd", "Pd", "Pd", "Pd", "Pd", "Pd", "Pd", "Pd", "Pd", "Pd", "Pd"], "cartesian_positions_angstrom": [[0.127, 4.382, -16.216], [-2.097, 10.429, -16.252], [4.194, 5.969, -16.057], [-2.196, 6.012, -16.115], [-4.234, 7.495, -15.993], [2.118, 7.445, -15.923], [0.029, 8.992, -15.928], [-6.309, 9.009, -15.702], [-0.12, 6.377, -14.543], [-6.363, 6.364, -14.462], [-0.12, 1.914, -14.395], [-1.848, 4.005, -14.501], [-2.157, 8.115, -14.409], [-3.912, 10.17, -14.301], [-5.257, 4.205, -14.201], [0.779, 4.131, -14.015], [-3.651, 5.868, -13.903], [2.478, 5.74, -13.792], [-4.643, 8.01, -13.666], [1.09, 8.185, -13.062], [-6.593, 8.66, -12.56], [-7.72, 5.942, -12.098], [-1.178, 9.63, -12.01], [-0.016, 4.893, -11.993], [-1.856, 6.953, -11.925], [-0.839, 2.177, -11.728], [-3.915, 9.04, -11.635], [-2.772, 4.472, -11.618], [-5.115, 6.478, -11.438], [2.087, 6.06, -10.881], [-6.254, 8.477, -9.833], [-4.426, 4.708, -9.744], [-4.425, 10.598, -9.635], [0.179, 4.303, -9.555], [-2.155, 2.982, -9.476], [-2.181, 8.909, -9.497], [0.007, 5.984, -7.485], [-2.125, 7.457, -7.415], [2.095, 7.493, -7.394], [-6.356, 7.5, -7.43], [-4.272, 6.035, -7.431], [0.026, 0.07, -7.419], [-4.248, 4.501, -5.309], [-4.248, 10.502, -5.309], [0.0, 4.501, -5.309], [-2.124, 8.954, -5.309], [-6.372, 8.954, -5.309], [-2.124, 2.953, -5.309], [-4.248, 6.048, -3.186], [-2.124, 7.501, -3.186], [0.0, 0.047, -3.186], [-6.372, 7.501, -3.186], [0.0, 6.048, -3.186], [-2.124, 1.5, -3.186], [-4.248, 4.501, -1.062], [-4.248, 10.502, -1.062], [0.0, 4.501, -1.062], [-2.124, 8.954, -1.062], [-6.372, 8.954, -1.062], [-2.124, 2.953, -1.062], [-4.248, 6.048, 1.062], [-2.124, 7.501, 1.062], [0.0, 0.047, 1.062], [-6.372, 7.501, 1.062], [0.0, 6.048, 1.062], [-2.124, 1.5, 1.062], [-4.248, 4.501, 3.186], [-4.248, 10.502, 3.186], [0.0, 4.501, 3.186], [-2.124, 8.954, 3.186], [-6.372, 8.954, 3.186], [-2.124, 2.953, 3.186], [-4.248, 6.048, 5.309], [-2.124, 7.501, 5.309], [0.0, 0.047, 5.309], [-6.372, 7.501, 5.309], [0.0, 6.048, 5.309], [-2.124, 1.5, 5.309], [-4.263, 10.462, 7.381], [-4.261, 4.468, 7.402], [-2.137, 8.947, 7.415], [-6.394, 8.948, 7.426], [-2.098, 2.989, 7.419], [0.008, 4.538, 7.461], [4.18, 6.053, 9.429], [-6.402, 7.447, 9.491], [-0.034, 6.197, 9.507], [-4.278, 5.954, 9.556], [-2.231, 7.533, 9.533], [-2.111, 1.598, 9.564], [-4.509, 10.697, 11.738], [-6.283, 8.551, 11.81], [-3.982, 4.709, 11.918], [-2.674, 8.633, 11.901], [0.662, 5.511, 12.016], [-1.723, 6.136, 12.33], [-1.518, 1.472, 12.178], [-6.395, 5.199, 12.399], [-0.103, 3.548, 13.136], [-4.375, 6.89, 13.199], [-0.016, 8.175, 13.398], [3.905, 5.661, 14.051], [-6.884, 7.632, 14.229], [-2.217, 4.757, 14.498], [-2.266, 7.607, 14.883], [-4.643, 9.053, 14.872], [1.249, 5.018, 14.945], [-5.87, 5.251, 15.037], [-1.783, 2.021, 14.874], [-4.158, 3.334, 15.854], [0.104, 1.149, 15.992], [-1.241, 7.805, 16.933], [1.606, 2.877, 16.748], [-0.733, 4.078, 16.87], [3.282, 5.136, 16.784], [-2.896, 5.546, 16.95], [-4.942, 7.124, 16.879], [-2.892, 9.648, 16.899], [1.041, 6.838, 16.966], [-0.808, 1.679, 18.094], [-7.243, 6.26, 17.991], [-3.023, 3.202, 18.246], [-5.006, 4.603, 18.163], [-2.924, 7.63, 18.6], [-5.031, 9.18, 18.533], [-0.882, 6.181, 18.591], [1.276, 4.697, 18.508], [1.354, 6.998, 19.688], [-0.89, 3.833, 19.632], [-0.772, 8.51, 19.744], [-3.024, 5.334, 19.727], [-2.882, 10.043, 19.625], [-5.161, 6.817, 19.61], [3.494, 5.531, 19.569], [1.24, 2.341, 19.575], [-0.834, 6.166, 21.226], [-2.946, 3.181, 21.328], [-2.965, 7.681, 21.211], [-5.086, 4.686, 21.318], [-5.08, 9.18, 21.154], [-7.201, 6.192, 21.284], [1.296, 4.67, 21.155], [-0.819, 1.682, 21.278], [-2.951, 5.442, 22.639], [-0.837, 8.415, 22.626], [-5.07, 6.941, 22.614], [-2.97, 9.926, 22.605], [1.301, 2.443, 22.6], [3.414, 5.418, 22.572], [-0.825, 3.93, 22.61], [1.297, 6.923, 22.597], [-0.813, 6.182, 23.989], [-2.971, 3.177, 24.0], [-2.945, 7.687, 23.982], [-5.09, 4.675, 23.99], [-5.078, 9.185, 23.943], [-7.197, 6.175, 23.977], [1.29, 4.694, 23.929], [-0.835, 1.681, 23.959], [-2.943, 5.441, 25.543], [-0.836, 8.404, 25.579], [-5.07, 6.958, 25.574], [-2.976, 9.907, 25.589], [1.287, 2.434, 25.49], [3.414, 5.442, 25.494], [-0.874, 3.903, 25.584], [1.317, 6.987, 25.612]]}}], "notes_on_the_results": {"notes": ["the chemical potentials given are in the middle of the range that the two crystals allow; the search could add or remove atoms at those, as if from a reservoir, and the interface energy includes what that gained; had the two crystals been their only source, with pure elements left over, the same cells would give about 0.5 J/m², or less if those elements reacted in turn", "at electron barriers under 0.10 eV the Fermi level is inside r²SCAN's own conduction band, whose electrons may hold the barrier up", "in all of its cells the two crystals have mixed, so the interface isn't abrupt: the barrier there is that of the mixed layer found, and not of the contact's own crystal and face, and the interface energy includes the heat of that reaction, as far as this thin cell and short search let it go"]}, "run_times": ["structure search with the learned potential PET-MAD, 6 runs (97 to 225 atoms): 910 to 1,850 s each on 16 vCPUs (AMD EPYC).", "r²SCAN relaxation in our DFT code, 2 runs (97 to 167 atoms): 143 to 1,081 s each on 16 vCPUs (AMD EPYC).", "r²SCAN single point in our DFT code (97 atoms): 307 s on 16 vCPUs (AMD EPYC).", "r²SCAN relaxation in our DFT code (213 atoms): 551 s on 60 vCPUs (Intel Xeon).", "r²SCAN single point in our DFT code, 2 runs (167 to 213 atoms): 225 to 359 s each on 60 vCPUs (AMD EPYC)."]}